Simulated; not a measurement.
{"formula": "CuSeO3", "space_group": "Pnma", "property": "vacancy", "of": {"defect": "O vacancy", "site": ["O", "8d", 0.2056, 0.0685, 0.5846], "charge": 0}, "method": {"name": "r²SCAN supercell, relaxed in a fixed cell", "program": "dft", "known_error": "In 25 pure metals the vacancy's energy was 0.3 eV from the measured one on average and up to 1.1 eV off, and O's in twelve oxides 0.8 eV and up to 1.9; no alloy or metallic compound was checked, and of magnetic compounds only two oxides, whose O vacancies were 0.3 and 0.9 eV too high."}, "notes": ["It is in a ferromagnetic supercell of 80 atoms that repeats every 10.7 Å.", "In the compound the chemical potential of O is at most its element's, and wherever it is lower, the vacancy costs less by as much.", "Only the neutral defect was calculated, though in a crystal with a gap a charged one may cost less.", "An element's sites are numbered in the order in which the structure lists them.", "The remaining notes are on the crystal's structure and ground state.", "A real form can lie above another if it is made at high pressure or temperature. DFT can also misrank two forms, as r²SCAN puts rutile above anatase, and hcp Co above bcc.", "r²SCAN binds monovalent Cu in oxides too weakly against divalent Cu and the metal, by about 0.1 eV for each Cu atom in our test against measurement. So it makes Cu₂O unstable against CuO and Cu, though the real one is stable.", "r²SCAN can choose the wrong magnetic order, or give one to a crystal that really has none."], "caution": "Some of these results are doubtful; see the notes after them.", "structure": {"cell": {"a": 6.073, "b": 7.24, "c": 5.356}, "sites": [["Cu", "4a", 0, 0, 0], ["Se", "4c", 0.0453, 0.25, 0.4937], ["O", "4c", 0.068, 0.25, 0.1664], ["O", "8d", 0.2056, 0.0685, 0.5846]], "relaxed_in": "r²SCAN", "starting_structure": "a calculated one from the Materials Project"}, "values": {"formation_energy_with_its_atom_put_in_its_element_eV": 2.05, "the_same_with_no_atom_moved_eV": 2.53, "element_as": "O₂ molecules", "change_of_net_moment_muB": -2.0}, "ground_state": {"method": "r²SCAN", "program": "dft", "energy_above_hull_meV_per_atom": 16, "magnetic_order": "ferromagnetic"}, "notes_on_the_results": {"notes": ["Those differ slightly, which adds to the error of any difference between the runs, and can by itself fail a check.", "Of the sites that DFT relaxed, the cheapest is O2.", "Relaxing moves the nearest atoms: 1 Se by 0.45 Å inwards; 1 Cu by 0.06 Å inwards. The only distance that shortens by 0.4 Å or more, to under 3.6 Å, is Cu–Se, from 3.30 to 2.67 Å.", "The crystal's gap in r²SCAN is 1.08 eV, and the vacancy leaves 2.0 electrons in it, about 0.5 eV above the valence band.", "A learned potential (PET-OMat) gave DFT its first guesses. It also pushed the atoms around this vacancy to look for other minima, and the lowest that it reached in that way led DFT to a higher form. Also relaxed: O2 from the undistorted crystal, 0.24 eV higher (its largest move is Se's 0.51 Å, its shortest new contact is Cu–Se at 2.65 Å and its highest filled level lies about 0.9 eV above the valence band); O1, 0.53 eV higher (its largest move is Se's 0.17 Å and its highest filled level lies about 0.9 eV above the valence band); O2 from a pushed guess, 0.61 eV higher (its largest move is Se's 0.63 Å, its shortest new contact is O–Se at 1.89 Å and its highest filled level lies about 1.2 eV above the valence band).", "The remaining notes are on the crystal's structure and ground state.", "The crystal lies 16 meV per atom above another structure of this formula, one from the Materials Project in space group Pbca.", "Without a U, the gap in r²SCAN of a compound with moments on an open d shell can be several times too narrow."]}, "run_times": {"this_property": ["The learned potential PET-OMat, relaxations of a supercell with a vacancy (79 atoms, 2 defect positions): 57 s on 16 vCPUs (AMD EPYC).", "r²SCAN relaxation in a fixed cell (79 atoms, 8 k-points, spin-polarised, 7 steps): 17 min on 16 vCPUs (Intel Xeon).", "r²SCAN relaxation in a fixed cell, 4 runs (8 k-points, spin-polarised): from 85 s to 2.1 min (both of those: 79 atoms, 7 steps) on 16 vCPUs (Intel Xeon), summing to 7.0 min.", "r²SCAN single point, 10 runs (spin-polarised): from 12 s (20 atoms, 108 k-points) to 3.0 min (79 atoms, 3×3×3 k-mesh) on 16 vCPUs (Intel Xeon), summing to 12 min.", "r²SCAN single point (20 atoms, 32 k-points, spin-polarised): 23 s on 4 vCPUs (Intel Xeon).", "Together these used 10 vCPU-hours.", "Its runs, timed or not, include those on the perfect crystal, but not any shared ones behind its element's energy."]}}